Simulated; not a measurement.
{"formula": "Ti2CS", "space_group": "P6_3/mmc", "property": "relaxed structure and ground state", "method": {"name": "OFR2", "program": "VASP 6.6.1", "in_general": "The crystal is relaxed with density functional theory in VASP, a plane-wave PAW code, using OFR2, a meta-GGA functional that takes the density's Laplacian in place of the orbitals' kinetic energy, with spin. DFT starts from a learned potential's guess (PET-MAD or PET-OMat) where that lies near the starting structure, and from the starting structure too where the guess goes far. A few collinear magnetic orders are tried wherever a moment survives, and the relaxation keeps the starting symmetry unless such an order lowers it. All this is at 0 K, for perfectly ordered crystals, without zero-point energy, spin–orbit coupling, a Hubbard U or long-range dispersion forces. VASP gives the energies, forces and stresses, and our own optimiser moves the atoms and the cell, with the stress corrected for the finite cutoff. In our tests 14 of 17 magnets with up to four atoms gave a result, for 4 to 38 core-hours each, and most larger ones hadn't after three hours on 16 CPUs. Its stress missed its energy's slope by enough to move the volumes of elemental H, Mn and Fe by 4 to 5%, and its forces on Zr were noisy by up to 0.08 eV/Å. Two elements that it doesn't take here converged in it to energies that seem too low by over 0.1 eV per atom, and a compound could do the same.", "caveats": ["In our tests this functional took one or more elements, which it isn't run on, to energies that seem too low by over 0.1 eV per atom. A compound could do the same."]}, "values": {"volume_Å3_per_atom": 12.31, "density_g_per_cm3": 4.71, "formation_energy_eV_per_atom": -1.415, "band_gap_eV": 0.0, "magnetic_order": "none"}, "structure": {"cell": {"a": 3.188, "c": 11.192}, "sites": [["Ti", "4f", "1/3", "2/3", 0.5994], ["C", "2a", 0, 0, 0], ["S", "2c", "1/3", "2/3", 0.25]], "relaxed_in": "OFR2", "starting_structure": "a measured one from the Crystallography Open Database", "before_relaxation": {"space_group": "P6_3/mmc", "cell": {"a": 3.21, "c": 11.2}, "sites": [["Ti", "4f", "1/3", "2/3", 0.599], ["C", "2a", 0, 0, 0], ["S", "2c", "1/3", "2/3", 0.25]]}}, "measured": ["Measured at an unlisted temperature: a = 3.210 Å and c = 11.200 Å (Wyckoff, Crystal Structures, volume 1, 1963; COD 9008971). The relaxed volume is 1.4% smaller. In the measured cell, the relaxed fractional coordinates put every atom within 0.01 Å of its measured place."], "notes_on_the_results": {"notes": ["Relaxed Ti₂CS: space group P6_3/mmc, 8 atoms in the primitive cell, 12.31 Å³ per atom, 4.71 g/cm³", "Neighbours: Ti has 3 C at 2.15 Å, 3 S at 2.50 Å and 10 Ti (3 at 2.89, 6 at 3.19 and 1 at 3.37 Å) [TiC₃S₃ octahedron, angles 79 to 96°]. C has 6 Ti at 2.15 Å. S has 6 Ti at 2.50 Å.", "Formation energy: −1.415 eV per atom, from hcp Ti (space group P6_3/mmc), graphite (space group P6_3/mmc) and orthorhombic S₈ (space group Fddd).", "Magnetism: no moments. No lower state came from starting with parallel spins.", "Band gap (OFR2): none, so it is a metal. Its electrons could fill whole bands, but these overlap the next by at least 0.91 eV. The density of states at the Fermi level, averaged over about 0.1 eV, is 0.24 per eV per atom."]}, "run_times": {"this_calculation": ["VASP, OFR2 single point, 4 runs (8 atoms): from 73 s (72 k-points, spin-polarised, light settings) to 2.9 min (588 k-points) on 4 vCPUs, summing to 7.7 min.", "The learned potential PET-OMat, finite-difference Hessian to precondition DFT's relaxation, 2 runs (8 atoms): 9 s each on 4 vCPUs (AMD EPYC).", "VASP, OFR2 relaxation, 2 runs (8 atoms): 2.8 min (300 k-points, 4 steps) and 5.9 min (588 k-points, 3 steps) on 16 vCPUs (Intel Xeon).", "VASP, OFR2 single point with band energies (8 atoms, 576 k-points, bands at 123 k-points): 2.3 min on 16 vCPUs (AMD EPYC).", "Together these used 3.5 vCPU-hours."]}}